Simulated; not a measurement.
{"series": "dissociative adsorption, as the crystal changes (reaction: Si₂H₆(g) → SiH₃* + SiH₃*; face: (001)-2×1; cover of the other sites: none; site: whichever two nearby dimer atoms give the lowest path; strain: strained by −1.5% in its plane)", "what_changes": "the crystal", "about": "These values are gathered from the members' own records, and the series may have further members that aren't given here. A pair of members is compared in the methods that have both. The methods disagree on it if two put it in opposite orders, each by more than any stated margin, and it's otherwise too close to tell if one is within that margin. Signs are counted likewise. A percentage is null where the mean size is within the margin. Agreement between methods doesn't show that they're right.", "quantities": [{"quantity": "the barrier from the lowest earlier minimum on the surface to the saddle, in eV", "methods_and_checks": ["Plane-wave PAW DFT on slabs in the DFT code, with no zero-point terms. A learned potential proposed the structures, r²SCAN+rVV10 converged them, and any other method is a single point on those. This sort of step missed our check against measurements. Against 3 measured activation energies of hydrides' and HCl's sticking on Si(001) and Ge(001), with zero-point terms added and the lowest of our mechanisms for each, r²SCAN+rVV10 was off by 0.33 eV on average (98% of their mean size), and too low in each. On the same structures the error was 0.26 eV (77%) in HSE06-D3(BJ), 0.21 eV (62%) in rev-vdW-DF2, 0.19 eV (57%) in RPBE. An apparent activation energy of sticking is only a rough measure of the saddle's energy from the gas. RPBE has no dispersion term, so can put a state that dispersion binds, as it does a large adsorbed molecule, far too high. The methods' agreement is therefore also counted without it."], "members": [{"member": "Ge, at whichever two nearby dimer atoms give the lowest path (bare Ge and bare Ge)", "r²SCAN+rVV10": 0.94, "HSE06-D3(BJ)": 1.08, "rev-vdW-DF2": 0.98, "RPBE": 0.74}, {"member": "Si, at whichever two nearby dimer atoms give the lowest path (bare Si and bare Si)", "note": "Its own record lists a doubt.", "r²SCAN+rVV10": 0.52, "HSE06-D3(BJ)": 0.45, "rev-vdW-DF2": 0.5, "RPBE": 0.61}], "agreement": {"margin": 0.03, "all methods but RPBE": {"on_each_member's_sign": {"agree": 2, "disagree": 0}, "on_each_pair's_order": {"agree": 1, "disagree": 0}}, "all methods": {"on_each_member's_sign": {"agree": 2, "disagree": 0}, "on_each_pair's_order": {"agree": 1, "disagree": 0}}, "HSE06-D3(BJ) against r²SCAN+rVV10": {"on_each_member's_sign": {"agree": 2, "disagree": 0}, "on_each_pair's_order": {"agree": 1, "disagree": 0}, "mean_difference": 0.035, "mean_absolute_difference_as_percent_of_the_mean_size": 14.4, "mean_absolute_difference_in_changes_between_members_as_percent_of_their_mean_size": 50.0}, "rev-vdW-DF2 against r²SCAN+rVV10": {"on_each_member's_sign": {"agree": 2, "disagree": 0}, "on_each_pair's_order": {"agree": 1, "disagree": 0}, "mean_difference": 0.01, "mean_absolute_difference_as_percent_of_the_mean_size": 4.1, "mean_absolute_difference_in_changes_between_members_as_percent_of_their_mean_size": 14.3}, "RPBE against r²SCAN+rVV10": {"on_each_member's_sign": {"agree": 2, "disagree": 0}, "on_each_pair's_order": {"agree": 1, "disagree": 0}, "mean_difference": -0.055, "mean_absolute_difference_as_percent_of_the_mean_size": 19.9, "mean_absolute_difference_in_changes_between_members_as_percent_of_their_mean_size": 69.0}}}, {"quantity": "the largest rise on the whole way from the reactants to the products, any desorption included, in eV", "methods_and_checks": ["Plane-wave PAW DFT on slabs in the DFT code, with no zero-point terms. A learned potential proposed the structures, r²SCAN+rVV10 converged them, and any other method is a single point on those. This sort of step missed our check against measurements. Against 3 measured activation energies of hydrides' and HCl's sticking on Si(001) and Ge(001), with zero-point terms added and the lowest of our mechanisms for each, r²SCAN+rVV10 was off by 0.33 eV on average (98% of their mean size), and too low in each. On the same structures the error was 0.26 eV (77%) in HSE06-D3(BJ), 0.21 eV (62%) in rev-vdW-DF2, 0.19 eV (57%) in RPBE. An apparent activation energy of sticking is only a rough measure of the saddle's energy from the gas. RPBE has no dispersion term, so can put a state that dispersion binds, as it does a large adsorbed molecule, far too high. The methods' agreement is therefore also counted without it."], "members": [{"member": "Ge, at whichever two nearby dimer atoms give the lowest path (bare Ge and bare Ge)", "r²SCAN+rVV10": 0.94, "HSE06-D3(BJ)": 1.08, "rev-vdW-DF2": 0.98, "RPBE": 1.17}, {"member": "Si, at whichever two nearby dimer atoms give the lowest path (bare Si and bare Si)", "note": "Its own record lists a doubt.", "r²SCAN+rVV10": 0.52, "HSE06-D3(BJ)": 0.45, "rev-vdW-DF2": 0.5, "RPBE": 0.76}], "agreement": {"margin": 0.03, "all methods but RPBE": {"on_each_member's_sign": {"agree": 2, "disagree": 0}, "on_each_pair's_order": {"agree": 1, "disagree": 0}}, "all methods": {"on_each_member's_sign": {"agree": 2, "disagree": 0}, "on_each_pair's_order": {"agree": 1, "disagree": 0}}, "HSE06-D3(BJ) against r²SCAN+rVV10": {"on_each_member's_sign": {"agree": 2, "disagree": 0}, "on_each_pair's_order": {"agree": 1, "disagree": 0}, "mean_difference": 0.035, "mean_absolute_difference_as_percent_of_the_mean_size": 14.4, "mean_absolute_difference_in_changes_between_members_as_percent_of_their_mean_size": 50.0}, "rev-vdW-DF2 against r²SCAN+rVV10": {"on_each_member's_sign": {"agree": 2, "disagree": 0}, "on_each_pair's_order": {"agree": 1, "disagree": 0}, "mean_difference": 0.01, "mean_absolute_difference_as_percent_of_the_mean_size": 4.1, "mean_absolute_difference_in_changes_between_members_as_percent_of_their_mean_size": 14.3}, "RPBE against r²SCAN+rVV10": {"on_each_member's_sign": {"agree": 2, "disagree": 0}, "on_each_pair's_order": {"agree": 1, "disagree": 0}, "mean_difference": 0.235, "mean_absolute_difference_as_percent_of_the_mean_size": 32.2, "mean_absolute_difference_in_changes_between_members_as_percent_of_their_mean_size": 2.4}}}, {"quantity": "the saddle's energy from the gas, in eV", "methods_and_checks": ["Plane-wave PAW DFT on slabs in the DFT code, with no zero-point terms. A learned potential proposed the structures, r²SCAN+rVV10 converged them, and any other method is a single point on those. This sort of step missed our check against measurements. Against 3 measured activation energies of hydrides' and HCl's sticking on Si(001) and Ge(001), with zero-point terms added and the lowest of our mechanisms for each, r²SCAN+rVV10 was off by 0.33 eV on average (98% of their mean size), and too low in each. On the same structures the error was 0.26 eV (77%) in HSE06-D3(BJ), 0.21 eV (62%) in rev-vdW-DF2, 0.19 eV (57%) in RPBE. An apparent activation energy of sticking is only a rough measure of the saddle's energy from the gas. RPBE has no dispersion term, so can put a state that dispersion binds, as it does a large adsorbed molecule, far too high. The methods' agreement is therefore also counted without it."], "members": [{"member": "Ge, at whichever two nearby dimer atoms give the lowest path (bare Ge and bare Ge)", "r²SCAN+rVV10": 0.41, "HSE06-D3(BJ)": 0.32, "rev-vdW-DF2": 0.57, "RPBE": 1.17}, {"member": "Si, at whichever two nearby dimer atoms give the lowest path (bare Si and bare Si)", "note": "Its own record lists a doubt.", "r²SCAN+rVV10": -0.11, "HSE06-D3(BJ)": -0.39, "rev-vdW-DF2": -0.1, "RPBE": 0.76}], "agreement": {"margin": 0.03, "all methods but RPBE": {"on_each_member's_sign": {"agree": 2, "disagree": 0}, "on_each_pair's_order": {"agree": 1, "disagree": 0}}, "all methods": {"on_each_member's_sign": {"agree": 1, "disagree": 1}, "on_each_pair's_order": {"agree": 1, "disagree": 0}}, "HSE06-D3(BJ) against r²SCAN+rVV10": {"on_each_member's_sign": {"agree": 2, "disagree": 0}, "on_each_pair's_order": {"agree": 1, "disagree": 0}, "mean_difference": -0.185, "mean_absolute_difference_as_percent_of_the_mean_size": 71.2, "mean_absolute_difference_in_changes_between_members_as_percent_of_their_mean_size": 36.5}, "rev-vdW-DF2 against r²SCAN+rVV10": {"on_each_member's_sign": {"agree": 2, "disagree": 0}, "on_each_pair's_order": {"agree": 1, "disagree": 0}, "mean_difference": 0.085, "mean_absolute_difference_as_percent_of_the_mean_size": 32.7, "mean_absolute_difference_in_changes_between_members_as_percent_of_their_mean_size": 28.8}, "RPBE against r²SCAN+rVV10": {"on_each_member's_sign": {"agree": 1, "disagree": 1}, "on_each_pair's_order": {"agree": 1, "disagree": 0}, "mean_difference": 0.815, "mean_absolute_difference_as_percent_of_the_mean_size": 313.5, "mean_absolute_difference_in_changes_between_members_as_percent_of_their_mean_size": 21.2}}}, {"quantity": "the adsorption energy, in eV", "methods_and_checks": ["Plane-wave PAW DFT on slabs in the DFT code, with no zero-point terms. A learned potential proposed the structures, r²SCAN+rVV10 converged them, and any other method is a single point on those. This sort of step missed our check against measurements. Against 3 measured activation energies of hydrides' and HCl's sticking on Si(001) and Ge(001), with zero-point terms added and the lowest of our mechanisms for each, r²SCAN+rVV10 was off by 0.33 eV on average (98% of their mean size), and too low in each. On the same structures the error was 0.26 eV (77%) in HSE06-D3(BJ), 0.21 eV (62%) in rev-vdW-DF2, 0.19 eV (57%) in RPBE. An apparent activation energy of sticking is only a rough measure of the saddle's energy from the gas. RPBE has no dispersion term, so can put a state that dispersion binds, as it does a large adsorbed molecule, far too high. The methods' agreement is therefore also counted without it."], "members": [{"member": "Ge, at whichever two nearby dimer atoms give the lowest path (bare Ge and bare Ge)", "r²SCAN+rVV10": -0.53, "HSE06-D3(BJ)": -0.76, "rev-vdW-DF2": -0.41, "RPBE": 0.44}, {"member": "Si, at whichever two nearby dimer atoms give the lowest path (bare Si and bare Si)", "note": "Its own record lists a doubt.", "r²SCAN+rVV10": -0.63, "HSE06-D3(BJ)": -0.84, "rev-vdW-DF2": -0.6, "RPBE": 0.14}], "agreement": {"margin": 0.03, "all methods but RPBE": {"on_each_member's_sign": {"agree": 2, "disagree": 0}, "on_each_pair's_order": {"agree": 1, "disagree": 0}}, "all methods": {"on_each_member's_sign": {"agree": 0, "disagree": 2}, "on_each_pair's_order": {"agree": 1, "disagree": 0}}, "HSE06-D3(BJ) against r²SCAN+rVV10": {"on_each_member's_sign": {"agree": 2, "disagree": 0}, "on_each_pair's_order": {"agree": 1, "disagree": 0}, "mean_difference": -0.22, "mean_absolute_difference_as_percent_of_the_mean_size": 37.9, "mean_absolute_difference_in_changes_between_members_as_percent_of_their_mean_size": 20.0}, "rev-vdW-DF2 against r²SCAN+rVV10": {"on_each_member's_sign": {"agree": 2, "disagree": 0}, "on_each_pair's_order": {"agree": 1, "disagree": 0}, "mean_difference": 0.075, "mean_absolute_difference_as_percent_of_the_mean_size": 12.9, "mean_absolute_difference_in_changes_between_members_as_percent_of_their_mean_size": 90.0}, "RPBE against r²SCAN+rVV10": {"on_each_member's_sign": {"agree": 0, "disagree": 2}, "on_each_pair's_order": {"agree": 1, "disagree": 0}, "mean_difference": 0.87, "mean_absolute_difference_as_percent_of_the_mean_size": 150.0, "mean_absolute_difference_in_changes_between_members_as_percent_of_their_mean_size": 200.0}}}, {"quantity": "the reaction energy, in eV", "methods_and_checks": ["Plane-wave PAW DFT on slabs in the DFT code, with no zero-point terms. A learned potential proposed the structures, r²SCAN+rVV10 converged them, and any other method is a single point on those. This sort of step missed our check against measurements. Against 3 measured activation energies of hydrides' and HCl's sticking on Si(001) and Ge(001), with zero-point terms added and the lowest of our mechanisms for each, r²SCAN+rVV10 was off by 0.33 eV on average (98% of their mean size), and too low in each. On the same structures the error was 0.26 eV (77%) in HSE06-D3(BJ), 0.21 eV (62%) in rev-vdW-DF2, 0.19 eV (57%) in RPBE. An apparent activation energy of sticking is only a rough measure of the saddle's energy from the gas. RPBE has no dispersion term, so can put a state that dispersion binds, as it does a large adsorbed molecule, far too high. The methods' agreement is therefore also counted without it."], "members": [{"member": "Ge, at whichever two nearby dimer atoms give the lowest path (bare Ge and bare Ge)", "r²SCAN+rVV10": -1.96, "HSE06-D3(BJ)": -2.12, "rev-vdW-DF2": -1.59, "RPBE": -1.01}, {"member": "Si, at whichever two nearby dimer atoms give the lowest path (bare Si and bare Si)", "note": "Its own record lists a doubt.", "r²SCAN+rVV10": -2.54, "HSE06-D3(BJ)": -2.72, "rev-vdW-DF2": -2.34, "RPBE": -1.72}], "agreement": {"margin": 0.03, "all methods but RPBE": {"on_each_member's_sign": {"agree": 2, "disagree": 0}, "on_each_pair's_order": {"agree": 1, "disagree": 0}}, "all methods": {"on_each_member's_sign": {"agree": 2, "disagree": 0}, "on_each_pair's_order": {"agree": 1, "disagree": 0}}, "HSE06-D3(BJ) against r²SCAN+rVV10": {"on_each_member's_sign": {"agree": 2, "disagree": 0}, "on_each_pair's_order": {"agree": 1, "disagree": 0}, "mean_difference": -0.17, "mean_absolute_difference_as_percent_of_the_mean_size": 7.6, "mean_absolute_difference_in_changes_between_members_as_percent_of_their_mean_size": 3.4}, "rev-vdW-DF2 against r²SCAN+rVV10": {"on_each_member's_sign": {"agree": 2, "disagree": 0}, "on_each_pair's_order": {"agree": 1, "disagree": 0}, "mean_difference": 0.285, "mean_absolute_difference_as_percent_of_the_mean_size": 12.7, "mean_absolute_difference_in_changes_between_members_as_percent_of_their_mean_size": 29.3}, "RPBE against r²SCAN+rVV10": {"on_each_member's_sign": {"agree": 2, "disagree": 0}, "on_each_pair's_order": {"agree": 1, "disagree": 0}, "mean_difference": 0.885, "mean_absolute_difference_as_percent_of_the_mean_size": 39.3, "mean_absolute_difference_in_changes_between_members_as_percent_of_their_mean_size": 22.4}}}]}